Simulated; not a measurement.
{"formula": "Pd9In2Bi", "space_group": "P4/mmm", "property": "electric field gradients and quadrupole couplings", "method": {"name": "r²SCAN", "program": "our DFT code", "known_error": "In our tests on 74 crystals, 83 quadrupole couplings of various elements lay typically 10% from the measured ones, and within 25% four times in five, though small ones can be far off."}, "notes": ["The gradients are for atoms at rest. Vzz is the tensor's principal value of largest size. A coupling is the size of eQVzz/h, for the isotope's tabulated quadrupole moment Q (Stone, IAEA, INDC(NDS)-0833, 2021, and for Bi arXiv:2503.19488). A site's number counts its element's sites in the structure's order. The gradients are calculated with harder PAW data than usual, which can change the gradients at elements other than Bi by about a tenth.", "Spin–orbit coupling is left out, which can move the gradients at and beside In and Bi. In our tests it moved some heavy elements' by next to nothing, and Bi's in Bi₂Se₃ by over half.", "At Pd1, Pd2, Pd3 and Pd4, a coarser mesh of k-points may change the gradient by up to a quarter, or by 0.04 × 10²¹ V/m² where it is small."], "caution": "Some of these results are doubtful; see the notes after them.", "structure": {"cell": {"a": 4.022, "c": 12.141}, "sites": [["Pd", "1a", 0, 0, 0], ["Pd", "2e", 0, 0.5, 0.5], ["Pd", "2g", 0, 0, 0.334], ["Pd", "4i", 0, 0.5, 0.1718], ["In", "2h", 0.5, 0.5, 0.3384], ["Bi", "1c", 0.5, 0.5, 0]], "relaxed_in": "r²SCAN", "starting_structure": "a calculated one from the Alexandria database"}, "values": {"sites": {"Pd1": {"Vzz_1e21_V_per_m2": -9.88, "asymmetry": 0.0, "isotope": "105Pd", "quadrupole_coupling_size_MHz": 158, "highest_NQR_line_MHz": 47.3}, "Pd2": {"Vzz_1e21_V_per_m2": -4.62, "asymmetry": 0.3, "isotope": "105Pd", "quadrupole_coupling_size_MHz": 73.7, "highest_NQR_line_MHz": 21.7}, "Pd3": {"Vzz_1e21_V_per_m2": -5.76, "asymmetry": 0.0, "isotope": "105Pd", "quadrupole_coupling_size_MHz": 92.0, "highest_NQR_line_MHz": 27.6}, "Pd4": {"Vzz_1e21_V_per_m2": -7.67, "asymmetry": 0.02, "isotope": "105Pd", "quadrupole_coupling_size_MHz": 122, "highest_NQR_line_MHz": 36.7}, "In": {"Vzz_1e21_V_per_m2": null}, "Bi": {"Vzz_1e21_V_per_m2": 4.34, "asymmetry": 0.0, "Vzz_axis": "along c", "isotope": "209Bi", "quadrupole_coupling_size_MHz": 44.3, "highest_NQR_line_MHz": 7.38}}}, "ground_state": {"method": "r²SCAN", "program": "our DFT code", "energy_above_hull_meV_per_atom": 13, "magnetic_order": "none"}, "notes_on_the_results": {"notes": ["In 10²¹ V/m², Vzz comes out as +0.1 (asymmetry 0.00) at In. That isn't given as a value, since it changes much with the k-points.", "By Löwdin's projections, Bi's p orbital along the axis of Vzz holds 0.96 electrons, and the two across it 0.99 each on average. These counts move charge from anions to cations, so they compare only between sites with like neighbours, and to about 0.03 electron. In our tests an imbalance of under 0.2 electron followed the gradient poorly.", "The gradient at Pd1, Pd2, Pd3 and Pd4 is what is left of large parts that cancel. In our repeats of gradients over 0.3 × 10²¹ V/m² that passed our other checks, our DFT code's and VASP's sizes differed by over a quarter at 3 of 36 sites of Pd and 12 of 55 of Pt."]}, "run_times": {"this_property": ["Our DFT code, r²SCAN single point with electric field gradients (12 atoms, 968 k-points, 800 eV cutoff): 33 s on 16 vCPUs (AMD EPYC).", "Our DFT code, r²SCAN single point with electric field gradients (12 atoms, 432 k-points, 800 eV cutoff): 68 s on 4 vCPUs (AMD EPYC).", "Our DFT code, r²SCAN single point (12 atoms, 432 k-points): 39 s on 4 vCPUs (AMD EPYC).", "Together these used 16 vCPU-minutes."]}}